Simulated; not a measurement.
{"formula": "GaSb", "space_group": "F-43m", "property": "the electronic and static permittivities, Born charges and optical vibrations at Γ", "method": {"name": "the dielectric response, starting from the crystal as relaxed in HSE06+D3", "program": "our DFT code", "run_in": "HSE06+D3", "as_run": ["Our DFT code calculated the response to a field and the vibrations at Γ by perturbation theory in HSE06+D3, for the relaxed crystal."], "by_quantity": ["birefringence: HSE06+D3, of the electrons alone, at long wavelengths; in size", "refractive index: HSE06+D3, of the electrons alone, at long wavelengths"], "in_general": "Perturbation theory gives the electronic permittivity and, except in most magnets, the Born charges. Where it can't take the ground state's functional, another stands in. Harmonic vibrations give the ions' part. Against measurements, r²SCAN's electronic permittivity was typically 5% off (HSE06's 2%), at worst 31% high or 66% low, and the top frequency 3%. Across 120 crystals, r²SCAN's static permittivity was typically 4% off below 20, and 21% above. Our DFT code gives the electrons' response and force constants. A repeat uses VASP. Our own scripts take slopes where runs give only forces or Berry phases, impose symmetry and sum rules, find the modes, and apply Gonze and Lee's formulas."}, "notes": ["Our DFT code calculated the response to a field and the vibrations at Γ by perturbation theory in HSE06+D3, for the relaxed crystal."], "values": {"electronic_permittivity": 13.16, "static_permittivity": 14.2, "refractive_index": 3.628, "birefringence": 0, "lowest_optical_vibration_at_Γ_in_cm⁻¹": 238, "highest_vibration_at_Γ_without_the_longitudinal_shift_in_cm⁻¹": 238, "highest_vibration_at_Γ_with_the_longitudinal_shift_in_cm⁻¹": 247}, "structure": {"cell": {"a": 6.049}, "sites": [["Ga", "4a", 0, 0, 0], ["Sb", "4c", 0.25, 0.25, 0.25]], "relaxed_in": "HSE06+D3", "starting_structure": "a calculated one from the Materials Project"}, "notes_on_the_results": {"notes": ["Electronic permittivity ε∞, with the ions held: 13.16. Well below the gap and above the vibrations, the mean gives a refractive index of 3.628.", "Born charges in e, as means over directions: Ga +1.68, Sb −1.68.", "Static permittivity, with the ions free and the cell held: 14.2. The ions' part comes from the vibration at 238 cm⁻¹, whose kinetic energy is 64% Ga and 36% Sb.", "Optical vibrations at Γ, without the longitudinal shift, in cm⁻¹: 238* (×3). Those marked * are infrared-active. With the field that a long polar wave brings, the highest frequency in any direction is 247 cm⁻¹."]}, "run_times": {"this_calculation": ["Our DFT code, HSE06+D3 DFPT Γ-point phonons with their ground state (2 atoms, 9×9×9 k-mesh): 68 s on 32 vCPUs (AMD EPYC).", "Our DFT code, HSE06 single point (2 atoms, 5×5×5 k-mesh): 5 s on 16 vCPUs (Intel Xeon).", "Our DFT code, HSE06 DFPT permittivity and Born charges with their ground state (2 atoms, 5×5×5 k-mesh, 8×8×8 non-uniform k-mesh for the field's response in a reduced basis, 3×3×3 k-mesh for the exact exchange in that response): 1.7 min on 16 vCPUs (Intel Xeon).", "Together these used 65 vCPU-minutes."]}}